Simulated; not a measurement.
{"formula": "Ag2ZnSiO4", "space_group": "Pc", "property": "surface energy and band edges", "of": {"face": "(0 1 1)", "terminations": ["half a plane of Ag, with Ag at 0.42 Å and O at 0.75 Å beneath it as cut", "half a plane of Ag, with ZnO at 0.56 Å beneath it as cut"]}, "method": {"name": "r²SCAN on a slab, with HSE06 for the band edges that are marked so", "program": "dft", "known_error": "In our tests on ten faces, ionisation energies were on average 0.4 eV off in HSE06 and 0.8 in r²SCAN, and up to 1.1 and 1.7 too low (MgO), and seven faces' affinities 0.3 and 0.4 eV off on average, and up to 0.9 and 1.2; the surface energy is untested."}, "notes": ["The band edges are the crystal's own, and leave out the face's states in the gap, which either side may hold.", "The cut leaves half of one plane on each side, and a face that ends in a whole plane can have very different values.", "The Ag–Ag pairs were taken for bonds by their distances alone. Here those atoms are at most weakly bonded to each other, so those pairs are better read as contacts.", "The slab's two sides differ, so its energy and stress are their means, and any pair of numbers is in the order of the terminations.", "The slab is bare and stoichiometric. A learned potential (PET-OMat) chose its cut and starting positions, from which r²SCAN relaxed it, with its middle held. A reconstruction may have been missed.", "The remaining notes are on the crystal's structure and ground state.", "r²SCAN puts Cu's and Ag's filled d levels too high, so such a compound's gap is typically 0.8 to 1.5 eV too narrow, and can close."], "caution": "Some of these results are doubtful; see the notes after them.", "values": {"mean_surface_energy_J_per_m2": 0.68, "ionisation_energy_eV": [5.54, 6.37], "electron_affinity_eV": [4.49, 5.32], "ionisation_energy_hse06_eV": [6.25, 7.2], "electron_affinity_hse06_eV": [4.01, 4.96], "filled_surface_states_above_valence_top_eV": 0.19, "mean_tensile_surface_stress_averaged_over_directions_N_per_m": -0.5, "outer_atoms_move_out_from_slab_middle_A": [{"Ag": -0.71}, {"Ag": -0.37}]}, "structure": {"cell": {"a": 5.468, "b": 5.454, "c": 8.779, "beta": 127.53}, "sites": [["Ag", "2a", 0, 0.1992, 0], ["Ag", "2a", 0.2194, 0.2986, 0.7348], ["Zn", "2a", 0.4805, 0.1912, 0.4919], ["Si", "2a", 0.7337, 0.3117, 0.2436], ["O", "2a", 0.0643, 0.2892, 0.2812], ["O", "2a", 0.4735, 0.154, 0.0509], ["O", "2a", 0.6248, 0.4012, 0.7109], ["O", "2a", 0.7683, 0.2069, 0.4305]], "relaxed_in": "r²SCAN", "starting_structure": "a measured one from the Crystallography Open Database", "slab": {"atoms": 160, "thickness_A": 21.5, "surface_cell": {"a": 8.84, "b": 10.94, "gamma": 89.2}}}, "ground_state": {"method": "r²SCAN", "program": "dft", "energy_above_hull_meV_per_atom": 15, "magnetic_order": "none"}, "notes_on_the_results": {"notes": ["Relaxing moves Ag atoms by up to 1.4 Å, so the values are of a face that has rearranged, and may no longer end as it was cut.", "The cut breaks 10.3 Ag–O (2.33 to 2.52 Å), 4.1 Ag–Ag (3.17 to 3.19 Å) and 4.1 Zn–O (1.94 to 1.96 Å) bonds per nm², for the two new faces together.", "Another cut of this face, which the learned potential puts about as low or lower, wasn't calculated to the end or failed a check."]}, "run_times": {"this_property": ["The learned potential PET-OMat, first guess at the structure, which DFT may not use (16 atoms): 7 s on 4 vCPUs (AMD EPYC).", "The learned potential PET-OMat, screening and relaxations of candidate slabs, 3 runs (at most 128 atoms): from 75 s (1 face) to 15 min (14 faces) on 16 vCPUs (AMD EPYC), summing to 18 min.", "r²SCAN relaxation in a fixed cell, 6 runs (cell with vacuum): from 69 s (32 atoms, 9 k-points, 7 steps) to 23 min (160 atoms, 4 k-points, 6 steps) on 16 vCPUs, summing to 39 min.", "r²SCAN single point, 7 runs: from 10 s (16 atoms, 60 k-points) to 39 s (32 atoms, 12 k-points, cell with vacuum) on 4 vCPUs (AMD EPYC), summing to 2.6 min.", "r²SCAN single point, 14 runs: from 8 s (16 atoms, 210 k-points) to 26 min (80 atoms, 70 k-points, cell with vacuum) on 16 vCPUs (AMD EPYC), summing to 55 min.", "r²SCAN single point with band energies, 3 runs (cell with vacuum): from 2.0 min (48 atoms, 30 k-points, bands at 29 k-points) to 44 min (160 atoms, 6 k-points, bands at 17 k-points) on 16 vCPUs (AMD EPYC), summing to 49 min.", "r²SCAN single point with band energies, 2 runs (16 atoms, bands at 1 k-point): 8 s (32 k-points) and 14 s (72 k-points) on 4 vCPUs (AMD EPYC).", "HSE06 single point with band energies (16 atoms, 72 k-points, bands at 3 k-points): 5.3 min on 16 vCPUs (Intel Xeon).", "HSE06 single point, 2 runs (32 atoms, cell with vacuum): 4.9 min (6 k-points) and 5.3 min (9 k-points) on 16 vCPUs (AMD EPYC).", "HSE06 single point (96 atoms, 4 k-points, cell with vacuum): 39 min on 32 vCPUs (AMD EPYC).", "Together these used 68 vCPU-hours.", "These runs were for 4 cuts of its faces together."]}}